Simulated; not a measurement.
{"material": "amorphous Nb₀.₆Hf₀.₄O₂.₃ on Si", "family": "amorphous insulators on silicon, germanium and other cubic channels", "design": {"channel": "Si", "host": "Nb", "guest": "Hf", "share": 0.4, "nitrogen": 0}, "what": "one periodic stack of amorphous Nb₀.₆Hf₀.₄O₂.₃ and Si(001), with two interfaces", "formula": "Hf13Nb20O92Si88", "method": "A stack is periodic, with two abrupt interfaces on Si(001), and has no native oxide, interlayer, hydrogen or fixed charge. The insulator has just enough extra anions to take the electrons of the faces' cut bonds. The insulator was melted and quenched between the faces by the learned potential PET-MAD, with every mass set to 25 u, under restraints that keep the channel whole, its back bonds free of anions, the anions apart and the film unpolarised. Then r²SCAN relaxed it for up to about eight steps at one k-point, with the channel's inner planes held, and lined up the two sides by the potentials at their atoms. The insulator's edges are medians over 6 cells of the glass alone, which PET-MAD quenched and r²SCAN relaxed. They are from PBE0 with 1/ε∞ of exact exchange, in one snapshot of PET-MAD's zero-point and 300 K vibrations. The channel's edges are HSE06's at r²SCAN's lattice, with the valence edge raised as spin–orbit coupling raises r²SCAN's. The code is our DFT code, but for the channel's lattice and spin–orbit shift and the glass's ε∞, which are VASP's.", "check_against_measurements": {"summary": "This method failed its check, against internal photoemission from one group on 12 channels and photoemission from seven groups on silicon. Between channels, a change in the insulator's conduction edge over the channel's valence edge was 0.68 eV off (root mean square), where 0.5 was allowed and predicting no change gives 0.70. A change of insulator was 0.69 eV off for electrons, against 0.64, and 0.87 for holes, against 0.92. Without silica, both were about twice as far off as predicting no change. Against internal photoemission, the conduction edges of insulators other than silica lay 0.5 eV too low on silicon, on average, and 0.5 eV too high on germanium. Barriers for holes were 0.7 eV too high on average, and Al₂O₃'s and HfO₂'s on silicon 0.9 to 2.3 eV too high. Nine of the alloy channels weren't compared, SiGe among them. The channel's gap, which the barrier for electrons subtracts, is unchecked, as are the density, the permittivity and the bonds.", "properties": {}}, "caveats": ["The potential feels no long-range field, and it sets where the ions near the interface end up, and so the interface's dipole. Melting eight pairs again in r²SCAN moved their mean barriers by up to 0.7 eV, and the standard errors leave that out.", "A stack has a gap if r²SCAN gives it over 0.3 eV at its one k-point. The others are averaged in, and the mean is unsound if they are the majority.", "By our own rule, a cell is partly crystallised if its cations' strongest Bragg peak is over half a perfect crystal's. Glassy ones have 0.15 to 0.4 of it, and some lie between.", "The hybrid's gaps of these glasses can miss those of real films by about 2 eV either way. Silica's is 9.9 eV against a measured 8.9 (Afanas'ev and Stesmans, 2000)."], "this_stack": {"electron_barrier_ev": 0.089, "hole_barrier_ev": 4.003, "r2scan_gap_at_one_k_point_ev": 0.037}, "mean_of_all_stacks": {"electron_barrier_ev": 0.234, "hole_barrier_ev": 3.859, "percent_with_a_gap": 60.0}, "partly_crystallised": false, "strongest_bragg_peak_of_the_cations": 0.285, "mean_atom_of_the_channel_faces": {"bonds_to_insulator_anions": 2.062, "bonds_to_insulator_cations": 0.0, "bonds_along_the_face": 0.0, "share_with_under_four_bonds": 0.0}, "largest_force_left_ev_angstrom": 0.077, "quench_ps": 13.8, "structure_from_learned_potential": {"lattice_angstrom": [[10.88, 0.0, 0.0], [0.0, 10.88, 0.0], [0.0, 0.0, 32.898]], "sites_fractional": [["Si", 0.0233, 0.0182, 0.4132], ["Si", 0.2186, 0.2357, 0.4187], ["Si", 0.0222, 0.5216, 0.4153], ["Si", 0.2272, 0.724, 0.4073], ["Si", 0.5201, 0.0124, 0.4207], ["Si", 0.7238, 0.2235, 0.4157], ["Si", 0.5134, 0.5232, 0.4147], ["Si", 0.7246, 0.7274, 0.4181], ["Si", 0.1207, 0.3736, 0.3732], ["Si", 0.3728, 0.1249, 0.3791], ["Si", 0.1227, 0.8751, 0.3702], ["Si", 0.3744, 0.6189, 0.3691], ["Si", 0.6225, 0.3745, 0.3752], ["Si", 0.8732, 0.1235, 0.374], ["Si", 0.6238, 0.8742, 0.3753], ["Si", 0.8715, 0.6248, 0.3755], ["Si", 0.9956, 0.2499, 0.3315], ["Si", 0.2543, 0.0019, 0.3323], ["Si", 0.994, 0.7489, 0.3313], ["Si", 0.2475, 0.4938, 0.3302], ["Si", 0.4957, 0.2489, 0.3336], ["Si", 0.7493, 0.997, 0.3322], ["Si", 0.4999, 0.7522, 0.3313], ["Si", 0.7504, 0.4972, 0.3326], ["Si", 0.125, 0.125, 0.2894], ["Si", 0.375, 0.375, 0.2894], ["Si", 0.125, 0.625, 0.2894], ["Si", 0.375, 0.875, 0.2894], ["Si", 0.625, 0.125, 0.2894], ["Si", 0.875, 0.375, 0.2894], ["Si", 0.625, 0.625, 0.2894], ["Si", 0.875, 0.875, 0.2894], ["Si", 0.0, 0.0, 0.248], ["Si", 0.25, 0.25, 0.248], ["Si", 0.0, 0.5, 0.248], ["Si", 0.25, 0.75, 0.248], ["Si", 0.5, 0.0, 0.248], ["Si", 0.75, 0.25, 0.248], ["Si", 0.5, 0.5, 0.248], ["Si", 0.75, 0.75, 0.248], ["Si", 0.125, 0.375, 0.2067], ["Si", 0.375, 0.125, 0.2067], ["Si", 0.125, 0.875, 0.2067], ["Si", 0.375, 0.625, 0.2067], ["Si", 0.625, 0.375, 0.2067], ["Si", 0.875, 0.125, 0.2067], ["Si", 0.625, 0.875, 0.2067], ["Si", 0.875, 0.625, 0.2067], ["Si", 0.0, 0.25, 0.1654], ["Si", 0.25, 0.0, 0.1654], ["Si", 0.0, 0.75, 0.1654], ["Si", 0.25, 0.5, 0.1654], ["Si", 0.5, 0.25, 0.1654], ["Si", 0.75, 0.0, 0.1654], ["Si", 0.5, 0.75, 0.1654], ["Si", 0.75, 0.5, 0.1654], ["Si", 0.125, 0.125, 0.124], ["Si", 0.375, 0.375, 0.124], ["Si", 0.125, 0.625, 0.124], ["Si", 0.375, 0.875, 0.124], ["Si", 0.625, 0.125, 0.124], ["Si", 0.875, 0.375, 0.124], ["Si", 0.625, 0.625, 0.124], ["Si", 0.875, 0.875, 0.124], ["Si", 0.9987, 0.0036, 0.0798], ["Si", 0.2484, 0.2527, 0.0837], ["Si", 0.9952, 0.5014, 0.0837], ["Si", 0.249, 0.7518, 0.0802], ["Si", 0.5008, 0.999, 0.0845], ["Si", 0.7511, 0.2525, 0.0818], ["Si", 0.4906, 0.5067, 0.0813], ["Si", 0.7488, 0.7534, 0.0827], ["Si", 0.1227, 0.3783, 0.044], ["Si", 0.3746, 0.1246, 0.0457], ["Si", 0.1294, 0.8833, 0.0377], ["Si", 0.3686, 0.6272, 0.0346], ["Si", 0.6244, 0.385, 0.0433], ["Si", 0.8738, 0.1316, 0.0371], ["Si", 0.6245, 0.8798, 0.0418], ["Si", 0.8712, 0.6257, 0.0422], ["Si", 0.0075, 0.2606, 0.9984], ["Si", 0.2886, 0.9865, 0.9985], ["Si", 0.011, 0.7365, 0.0025], ["Si", 0.2072, 0.5192, 0.997], ["Si", 0.5158, 0.2368, 0.0083], ["Si", 0.7206, 0.0271, 0.9987], ["Si", 0.4971, 0.767, 0.9977], ["Si", 0.7164, 0.5334, 0.001], ["Nb", 0.8452, 0.3993, 0.4938], ["O", 0.2691, 0.1945, 0.7124], ["Nb", 0.5901, 0.0615, 0.6673], ["O", 0.7048, 0.957, 0.7839], ["Hf", 0.9076, 0.8498, 0.4975], ["O", 0.9294, 0.5342, 0.8962], ["O", 0.3669, 0.426, 0.8438], ["Hf", 0.1089, 0.7559, 0.6465], ["O", 0.9955, 0.8585, 0.61], ["O", 0.1424, 0.0837, 0.6043], ["O", 0.7786, 0.2779, 0.4586], ["O", 0.5149, 0.0456, 0.9238], ["O", 0.2708, 0.4687, 0.7546], ["Nb", 0.1124, 0.0857, 0.9173], ["O", 0.2408, 0.9162, 0.8276], ["Nb", 0.0031, 0.2233, 0.8313], ["Nb", 0.6177, 0.8463, 0.7452], ["O", 0.2068, 0.7129, 0.7005], ["Hf", 0.1887, 0.6238, 0.757], ["O", 0.5939, 0.4296, 0.8004], ["O", 0.4953, 0.7956, 0.7101], ["O", 0.1004, 0.9211, 0.923], ["O", 0.41, 0.1673, 0.62], ["O", 0.2594, 0.1978, 0.8971], ["O", 0.3855, 0.8752, 0.9956], ["O", 0.6111, 0.6317, 0.4281], ["O", 0.2096, 0.9199, 0.6625], ["O", 0.2853, 0.0552, 0.9539], ["O", 0.9037, 0.3533, 0.638], ["O", 0.1174, 0.6436, 0.8131], ["O", 0.0422, 0.2984, 0.8872], ["O", 0.5442, 0.1747, 0.7185], ["Hf", 0.2555, 0.1136, 0.6514], ["O", 0.9672, 0.7939, 0.8689], ["Nb", 0.1142, 0.984, 0.7971], ["O", 0.7426, 0.9681, 0.9536], ["O", 0.6788, 0.9643, 0.7024], ["O", 0.302, 0.7879, 0.4432], ["Nb", 0.1776, 0.6772, 0.5378], ["O", 0.0041, 0.6053, 0.7406], ["Hf", 0.3918, 0.8104, 0.494], ["O", 0.9712, 0.4655, 0.4583], ["O", 0.5169, 0.8863, 0.8612], ["Hf", 0.3163, 0.442, 0.4965], ["O", 0.6023, 0.9547, 0.6192], ["O", 0.0167, 0.8516, 0.7723], ["O", 0.5636, 0.739, 0.7928], ["O", 0.7437, 0.9914, 0.8719], ["O", 0.7751, 0.8988, 0.5413], ["O", 0.248, 0.3102, 0.4603], ["O", 0.7332, 0.774, 0.9083], ["Nb", 0.9239, 0.7492, 0.7371], ["O", 0.7483, 0.724, 0.7435], ["Nb", 0.4865, 0.2388, 0.5736], ["O", 0.1668, 0.5046, 0.5263], ["O", 0.3874, 0.3301, 0.5405], ["O", 0.7331, 0.5003, 0.9529], ["Hf", 0.3159, 0.8584, 0.7129], ["Nb", 0.6256, 0.945, 0.5619], ["O", 0.9255, 0.0519, 0.8076], ["O", 0.9325, 0.7969, 0.9664], ["O", 0.4448, 0.5534, 0.9212], ["O", 0.736, 0.5097, 0.5004], ["Nb", 0.329, 0.5488, 0.8801], ["Hf", 0.6712, 0.5954, 0.8106], ["O", 0.4612, 0.9611, 0.767], ["O", 0.7814, 0.7735, 0.4608], ["O", 0.9383, 0.0795, 0.9161], ["Nb", 0.0467, 0.4325, 0.9211], ["O", 0.4822, 0.9504, 0.4636], ["Nb", 0.4076, 0.1814, 0.9216], ["O", 0.1096, 0.1553, 0.7821], ["Hf", 0.4, 0.8309, 0.8161], ["Hf", 0.7941, 0.2703, 0.5998], ["O", 0.1201, 0.1246, 0.4288], ["Nb", 0.7557, 0.0734, 0.8226], ["Nb", 0.0005, 0.0079, 0.5844], ["O", 0.6048, 0.1718, 0.8135], ["O", 0.099, 0.0831, 0.8539], ["O", 0.3599, 0.6891, 0.8525], ["O", 0.6242, 0.1194, 0.43], ["O", 0.1836, 0.6935, 0.5938], ["O", 0.2048, 0.4436, 0.9532], ["O", 0.1309, 0.6216, 0.4274], ["O", 0.6216, 0.1399, 0.9933], ["O", 0.0554, 0.3577, 0.7153], ["O", 0.005, 0.983, 0.5305], ["Nb", 0.9922, 0.6387, 0.8513], ["O", 0.5653, 0.1062, 0.5472], ["O", 0.4456, 0.4722, 0.4546], ["O", 0.8571, 0.1022, 0.5951], ["O", 0.5273, 0.7858, 0.9452], ["O", 0.5185, 0.8358, 0.5428], ["O", 0.407, 0.0202, 0.6854], ["O", 0.9668, 0.9449, 0.4511], ["O", 0.2491, 0.8405, 0.5267], ["O", 0.8538, 0.6158, 0.8165], ["O", 0.1788, 0.2907, 0.6439], ["Nb", 0.6075, 0.9063, 0.9077], ["O", 0.6817, 0.1841, 0.6466], ["O", 0.5004, 0.2629, 0.8795], ["O", 0.8329, 0.2417, 0.8342], ["O", 0.1515, 0.5557, 0.8867], ["O", 0.3694, 0.2372, 0.7853], ["O", 0.8641, 0.3291, 0.5471], ["O", 0.0737, 0.5631, 0.6525], ["O", 0.9596, 0.3736, 0.9677], ["O", 0.3173, 0.7503, 0.7673], ["O", 0.3478, 0.6325, 0.5106], ["Hf", 0.9013, 0.8981, 0.9179], ["O", 0.6186, 0.3335, 0.5859], ["Nb", 0.0563, 0.3974, 0.6603], ["Nb", 0.4962, 0.3058, 0.8229], ["Nb", 0.4066, 0.1178, 0.742], ["O", 0.4388, 0.2815, 0.9674], ["O", 0.0687, 0.3629, 0.8058], ["O", 0.9593, 0.7948, 0.6861], ["O", 0.1042, 0.6269, 0.9856], ["Hf", 0.6256, 0.6219, 0.9247], ["O", 0.021, 0.7201, 0.5165], ["Hf", 0.1801, 0.3132, 0.7567], ["O", 0.0912, 0.1738, 0.9699], ["O", 0.6312, 0.5816, 0.8657], ["O", 0.6124, 0.6435, 0.9922], ["O", 0.2267, 0.9805, 0.7501]]}, "structure_after_r2scan": {"lattice_angstrom": [[10.88, 0.0, 0.0], [0.0, 10.88, 0.0], [0.0, 0.0, 32.898]], "sites_fractional": [["Si", 0.0241, 0.0192, 0.4117], ["Si", 0.2202, 0.235, 0.4175], ["Si", 0.0243, 0.5221, 0.4137], ["Si", 0.2281, 0.7252, 0.4054], ["Si", 0.5223, 0.013, 0.4193], ["Si", 0.7259, 0.2232, 0.4143], ["Si", 0.5165, 0.5227, 0.4138], ["Si", 0.7269, 0.727, 0.4174], ["Si", 0.1226, 0.3735, 0.3725], ["Si", 0.3739, 0.1247, 0.3787], ["Si", 0.123, 0.8763, 0.3691], ["Si", 0.3761, 0.6185, 0.3688], ["Si", 0.6245, 0.3747, 0.3746], ["Si", 0.874, 0.1237, 0.3729], ["Si", 0.6257, 0.874, 0.3749], ["Si", 0.872, 0.6246, 0.3748], ["Si", 0.9967, 0.2503, 0.3311], ["Si", 0.2551, 0.0029, 0.3318], ["Si", 0.9943, 0.749, 0.3309], ["Si", 0.2484, 0.4943, 0.3299], ["Si", 0.4963, 0.2489, 0.3333], ["Si", 0.7495, 0.997, 0.3317], ["Si", 0.501, 0.7524, 0.3311], ["Si", 0.7508, 0.4976, 0.3321], ["Si", 0.125, 0.125, 0.2894], ["Si", 0.375, 0.375, 0.2894], ["Si", 0.125, 0.625, 0.2894], ["Si", 0.375, 0.875, 0.2894], ["Si", 0.625, 0.125, 0.2894], ["Si", 0.875, 0.375, 0.2894], ["Si", 0.625, 0.625, 0.2894], ["Si", 0.875, 0.875, 0.2894], ["Si", 0.0, 0.0, 0.248], ["Si", 0.25, 0.25, 0.248], ["Si", 0.0, 0.5, 0.248], ["Si", 0.25, 0.75, 0.248], ["Si", 0.5, 0.0, 0.248], ["Si", 0.75, 0.25, 0.248], ["Si", 0.5, 0.5, 0.248], ["Si", 0.75, 0.75, 0.248], ["Si", 0.125, 0.375, 0.2067], ["Si", 0.375, 0.125, 0.2067], ["Si", 0.125, 0.875, 0.2067], ["Si", 0.375, 0.625, 0.2067], ["Si", 0.625, 0.375, 0.2067], ["Si", 0.875, 0.125, 0.2067], ["Si", 0.625, 0.875, 0.2067], ["Si", 0.875, 0.625, 0.2067], ["Si", 0.0, 0.25, 0.1654], ["Si", 0.25, 0.0, 0.1654], ["Si", 0.0, 0.75, 0.1654], ["Si", 0.25, 0.5, 0.1654], ["Si", 0.5, 0.25, 0.1654], ["Si", 0.75, 0.0, 0.1654], ["Si", 0.5, 0.75, 0.1654], ["Si", 0.75, 0.5, 0.1654], ["Si", 0.125, 0.125, 0.124], ["Si", 0.375, 0.375, 0.124], ["Si", 0.125, 0.625, 0.124], ["Si", 0.375, 0.875, 0.124], ["Si", 0.625, 0.125, 0.124], ["Si", 0.875, 0.375, 0.124], ["Si", 0.625, 0.625, 0.124], ["Si", 0.875, 0.875, 0.124], ["Si", 0.0013, 0.002, 0.0798], ["Si", 0.2513, 0.2498, 0.0835], ["Si", 0.9976, 0.4987, 0.0833], ["Si", 0.251, 0.75, 0.0801], ["Si", 0.5043, 0.9962, 0.0843], ["Si", 0.7532, 0.2499, 0.082], ["Si", 0.4928, 0.5044, 0.0815], ["Si", 0.7507, 0.7517, 0.0823], ["Si", 0.1263, 0.375, 0.0432], ["Si", 0.3791, 0.122, 0.0452], ["Si", 0.1324, 0.8822, 0.0374], ["Si", 0.3725, 0.6248, 0.0347], ["Si", 0.6275, 0.3826, 0.0434], ["Si", 0.8762, 0.1292, 0.0368], ["Si", 0.6281, 0.8781, 0.0405], ["Si", 0.8753, 0.6251, 0.0416], ["Si", 0.0106, 0.2559, 0.9982], ["Si", 0.2952, 0.9811, 0.9987], ["Si", 0.0167, 0.7345, 0.002], ["Si", 0.2115, 0.5176, 0.9975], ["Si", 0.5227, 0.2329, 0.0084], ["Si", 0.7254, 0.0249, 0.9978], ["Si", 0.5011, 0.7629, 0.9973], ["Si", 0.7213, 0.5299, 0.0017], ["Nb", 0.8529, 0.3953, 0.4922], ["O", 0.2929, 0.1911, 0.7107], ["Nb", 0.6082, 0.0592, 0.6643], ["O", 0.7289, 0.9465, 0.7809], ["Hf", 0.9113, 0.852, 0.4964], ["O", 0.9424, 0.5279, 0.8957], ["O", 0.3817, 0.4112, 0.8428], ["Hf", 0.1311, 0.7509, 0.6446], ["O", 0.0266, 0.8617, 0.6073], ["O", 0.1991, 0.0691, 0.5964], ["O", 0.7853, 0.2745, 0.457], ["O", 0.5183, 0.033, 0.9239], ["O", 0.2859, 0.4619, 0.7533], ["Nb", 0.1222, 0.0841, 0.9163], ["O", 0.2647, 0.9061, 0.8245], ["Nb", 0.0227, 0.213, 0.83], ["Nb", 0.6373, 0.8364, 0.7408], ["O", 0.2239, 0.7083, 0.6992], ["Hf", 0.2058, 0.618, 0.7559], ["O", 0.611, 0.4141, 0.802], ["O", 0.5138, 0.782, 0.7068], ["O", 0.1102, 0.9191, 0.922], ["O", 0.4401, 0.1684, 0.6219], ["O", 0.2705, 0.1988, 0.8977], ["O", 0.3866, 0.8669, 0.9917], ["O", 0.6117, 0.6332, 0.4275], ["O", 0.2302, 0.9121, 0.6607], ["O", 0.2922, 0.0544, 0.9543], ["O", 0.917, 0.3669, 0.6374], ["O", 0.1298, 0.6353, 0.8112], ["O", 0.0537, 0.2897, 0.8857], ["O", 0.5621, 0.1667, 0.7154], ["Hf", 0.2815, 0.1055, 0.6496], ["O", 0.9799, 0.785, 0.8675], ["Nb", 0.1372, 0.9766, 0.7957], ["O", 0.7531, 0.9691, 0.9519], ["O", 0.6931, 0.9547, 0.6988], ["O", 0.3017, 0.7919, 0.4411], ["Nb", 0.1822, 0.6741, 0.5351], ["O", 0.0219, 0.5987, 0.7379], ["Hf", 0.3937, 0.8095, 0.4915], ["O", 0.9763, 0.4644, 0.4568], ["O", 0.5341, 0.8763, 0.86], ["Hf", 0.3232, 0.4374, 0.4957], ["O", 0.6082, 0.9507, 0.6154], ["O", 0.0463, 0.8469, 0.7667], ["O", 0.5853, 0.7254, 0.79], ["O", 0.756, 0.9789, 0.8705], ["O", 0.7778, 0.9076, 0.5386], ["O", 0.2528, 0.3079, 0.4595], ["O", 0.7446, 0.7674, 0.9088], ["Nb", 0.9453, 0.7439, 0.7332], ["O", 0.7723, 0.7191, 0.7385], ["Nb", 0.5022, 0.237, 0.5722], ["O", 0.171, 0.5014, 0.5239], ["O", 0.4023, 0.3345, 0.5408], ["O", 0.7405, 0.4957, 0.9534], ["Hf", 0.3372, 0.8504, 0.7118], ["Nb", 0.6237, 0.9379, 0.5587], ["O", 0.9484, 0.0291, 0.8113], ["O", 0.9422, 0.7939, 0.9645], ["O", 0.4541, 0.5461, 0.9189], ["O", 0.7423, 0.5048, 0.4986], ["Nb", 0.3415, 0.5373, 0.8774], ["Hf", 0.6861, 0.582, 0.8109], ["O", 0.4835, 0.948, 0.7642], ["O", 0.7864, 0.7721, 0.46], ["O", 0.9506, 0.0746, 0.9079], ["Nb", 0.0569, 0.4243, 0.9208], ["O", 0.485, 0.9505, 0.4623], ["Nb", 0.4151, 0.1734, 0.9234], ["O", 0.1174, 0.145, 0.7781], ["Hf", 0.4256, 0.8181, 0.8142], ["Hf", 0.8218, 0.2684, 0.5994], ["O", 0.1204, 0.1253, 0.4279], ["Nb", 0.7762, 0.0571, 0.8207], ["Nb", 0.0439, 0.0087, 0.5811], ["O", 0.6206, 0.156, 0.812], ["O", 0.1301, 0.0801, 0.8507], ["O", 0.3769, 0.6725, 0.8471], ["O", 0.6253, 0.1206, 0.4289], ["O", 0.1976, 0.686, 0.591], ["O", 0.2102, 0.441, 0.9532], ["O", 0.1312, 0.624, 0.4255], ["O", 0.626, 0.137, 0.9907], ["O", 0.0763, 0.3497, 0.7142], ["O", 0.0168, 0.9836, 0.5279], ["Nb", 0.0064, 0.6292, 0.8504], ["O", 0.5614, 0.0988, 0.544], ["O", 0.4517, 0.467, 0.4537], ["O", 0.9196, 0.1169, 0.5984], ["O", 0.5356, 0.7804, 0.944], ["O", 0.5232, 0.8215, 0.5398], ["O", 0.4258, 0.0113, 0.684], ["O", 0.9668, 0.9459, 0.4496], ["O", 0.2519, 0.8393, 0.5247], ["O", 0.8686, 0.6024, 0.8157], ["O", 0.1872, 0.2726, 0.6418], ["Nb", 0.619, 0.901, 0.908], ["O", 0.7108, 0.1725, 0.6429], ["O", 0.5143, 0.2468, 0.8793], ["O", 0.8518, 0.2286, 0.8268], ["O", 0.1637, 0.5442, 0.884], ["O", 0.3854, 0.225, 0.7846], ["O", 0.8776, 0.3262, 0.5453], ["O", 0.1085, 0.5516, 0.6514], ["O", 0.9651, 0.367, 0.9659], ["O", 0.3362, 0.7423, 0.7651], ["O", 0.3482, 0.6308, 0.5064], ["Hf", 0.9121, 0.8921, 0.9158], ["O", 0.6406, 0.3211, 0.5831], ["Nb", 0.0752, 0.39, 0.6594], ["Nb", 0.5142, 0.2888, 0.8238], ["Nb", 0.4269, 0.1082, 0.7411], ["O", 0.4462, 0.2795, 0.967], ["O", 0.091, 0.3513, 0.8048], ["O", 0.9759, 0.78, 0.6808], ["O", 0.1098, 0.6251, 0.9847], ["Hf", 0.6351, 0.617, 0.925], ["O", 0.0242, 0.7209, 0.5156], ["Hf", 0.2011, 0.3032, 0.7554], ["O", 0.0898, 0.1666, 0.9683], ["O", 0.6442, 0.5786, 0.8653], ["O", 0.6162, 0.6385, 0.9914], ["O", 0.2549, 0.9799, 0.7484]]}, "definitions": "The barrier for holes is the channel's valence edge less the insulator's, and that for electrons is the insulator's conduction edge less the channel's. By our own rule, the glass's valence edge passes over one filled level for every 20 anions, which in oxides usually puts it 0.2 to 0.7 eV under the highest, and with nitrogen can put it further. Its conduction edge passes over up to as many empty levels that are spread over fewer than ten atoms.", "run_times": ["r²SCAN and HSE06 on the channel's crystal in our DFT code (8 atoms): 26 s on 16 vCPUs (Intel Xeon).", "melt, quench and vibrations of the glass with PET-MAD, 6 runs (99 atoms): 2,102 to 2,988 s each on 4 vCPUs (AMD EPYC).", "r²SCAN relaxation of the glass in our DFT code, 6 runs (99 atoms): 211 to 707 s each on 16 vCPUs (AMD EPYC, Intel Xeon).", "levels of the glass in our DFT code, once with HSE06 and twice with dielectric-dependent PBE0, 6 runs (99 atoms): 361 to 695 s each on 16 vCPUs (AMD EPYC, Intel Xeon).", "melt and quench of the insulator on the channel with PET-MAD, 10 runs (213 atoms): 526 to 1,252 s each on 16 vCPUs (AMD EPYC, Intel Xeon).", "r²SCAN relaxation of the stack in our DFT code, 10 runs (213 atoms): 160 to 534 s each on 16 vCPUs (AMD EPYC, Intel Xeon)."]}